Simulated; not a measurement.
{"fragment": "SiHCl", "formula": "SiHCl", "face": "C54-TiSi₂(111)", "about": "Part of a network of reactions for the thermal atomic layer deposition of TiSi2 on itself. The slab was cut from the crystal at rev-vdW-DF2's lattice (a = 4.805, b = 8.267, c = 8.541 Å), and is 6.9 Å thick, with its lowest 42% of atoms held and Si outermost. In rev-vdW-DF2 it had the lowest surface energy of 26 endings of 9 low-index faces that aren't polar, each in its smallest cell, at chemical potentials midway between those of the film's equilibria with its two neighbouring solids. In rev-vdW-DF2's tests of this slab with Cl, CO and an adatom, a finer k-mesh than the energies' moved an energy of adsorption by up to 0.01 eV (1.1%), a wider cell (where the site was the same) by 0.006 eV (0.5%), and more held layers by 0.04 eV (3.5%), where the percentages are of those energies' mean size. The film is taken to be this form of the crystal, though it may grow in another, or be amorphous.", "method": "Plane-wave PAW DFT. rev-vdW-DF2 made the structures and vibrations, from starts that learned potentials proposed, and r²SCAN+rVV10, optB88-vdW and RPBE are single points on those structures. optB88-vdW is close kin to rev-vdW-DF2, so their agreement shows little, and RPBE has no dispersion, so it binds large fragments too weakly. A star marks what is adsorbed. Each fragment is alone in its cell on a clean face, where a film that grows is crowded and rough. Energies are electronic, with no zero-point energy unless they say so. The slab is Ti24Si48, with its lowest 30 atoms held, in a cell of 1.36 nm² by 22.5 Å, with a dipole correction. Its k-mesh is 2×2 shifted for structures and 3×3 for energies, which are extrapolated from a Gaussian smearing of 0.2 eV. Each energy had a search for lower electronic states. rev-vdW-DF2's also tested for a magnet, and the other methods have spin only where it found one. Free molecules and solids were relaxed in rev-vdW-DF2 too, in cells and meshes of their own, and each method has one cutoff for them and the slab. Atoms count as bonded within 1.22 times the sum of their covalent radii plus 0.1 Å, and hollows of different stacking aren't told apart. Wavenumbers are with the slab held still, so by the reduced mass the stretch of a bond to one of its atoms is too low, by up to about half where that atom is much the lighter.", "search": "The learned potential PET-MAD relaxed 40 starts, which were made by docking it at random sites. It then tried 16 changes to the lowest. Another learned potential relaxed 96 more starts. DFT relaxed 5 of the proposed structures.", "known_errors": ["Against 9 binding energies of H, O and small molecules on Ru, Rh and Ir, derived from measurements, the mean absolute error was 0.33 eV (29% of the mean size) in rev-vdW-DF2, 0.49 (43%) in r²SCAN+rVV10, 0.33 (29%) in optB88-vdW and 0.29 (25%) in RPBE. In rev-vdW-DF2, all of them were too strong. RPBE's error is mostly that of NH₃ and two alkanes, which it binds too weakly or not at all. In rev-vdW-DF2, 7 differences between them of over 0.2 eV (0.61 on average) were 25% off, and 100% had the right sign. So rev-vdW-DF2 missed our pass mark (0.2 eV and 25%, with differences under 50% off and 85% right in sign). Trends between faces are barely tested. No measured case had a halogen, a precursor or a large ligand, or was on Mo or a compound.", "A random 75 early fragments were searched again, about three times as hard and from another seed. In rev-vdW-DF2 that found a state over 0.1 eV lower (3% of a mean formation energy) in 6 of them, by at most 0.8 eV. The larger ones among them had had about 50 to 65 starts on PET-MAD, where later ones have 112."], "first_starts_that_became_something_else_on_PET-MAD": {"SiH* + Cl*": 5}, "formation_energy_eV": {"reaction": "SiH4(g) + HCl(g) → SiHCl* + 2 H2(g)", "rev-vdW-DF2": -1.33, "r²SCAN+rVV10": -1.34, "optB88-vdW": -1.28, "RPBE": -0.8, "range": "0.54 eV, 45% of their mean size (0.06 eV without RPBE)", "signs": "agree"}, "in_rev-vdW-DF2": {"bonded": "Si to 2 Si and 1 Ti", "bonds_to_the_slab_Å": {"Si1–Si(s)": [2.52, 2.54], "Si1–Ti(s)": [2.54]}, "own_bonds_Å": {"Si1–H2": 1.5, "Si1–Cl3": 2.1}, "bader_charge_e": -0.2, "bader_charges_e": {"Si1": 1.16, "H2": -0.62, "Cl3": -0.74}, "work_function_eV": {"clean": 4.68, "with_it": 4.86}, "d_band_centre_of_the_bonded_atoms_when_clean_eV": 1.13, "largest_move_of_a_slab_atom_Å": 0.05, "wavenumbers_cm-1": "30 52 117 219 245 467 491 771 2106", "poses_and_their_eV_above_it_on_the_structures_mesh": [["Si to 2 Si and 1 Ti", 0.0], ["Si to 2 Si and 1 Ti", 0.07], ["Si to 1 Si and 1 Ti", 0.19]], "structure_Å": "Si1 0.00 0.00 1.29; H2 0.06 -1.38 1.86; Cl3 0.26 1.20 2.99; Ti(s) -0.36 1.04 -1.00; Si(s) 1.57 -0.50 -0.65; Si(s) -2.07 -0.66 0.00"}, "doubts": ["Some of these results are doubtful; see the notes after them."], "notes_on_the_results": {"doubts": ["In DFT 1 of its 5 starts didn't stay whole, and the lowest of those became SiH* + Cl*, so this minimum may be a high and short-lived one, whose energy is no guide to how strongly the face binds it."]}, "run_times": ["a search for a fragment's poses with the learned potential PET-MAD (75 atoms): 164 s on 16 vCPUs (AMD EPYC).", "relaxations with a learned potential, and not DFT (75 atoms): 8 s on one shared H100.", "rev-vdW-DF2 relaxation of a slab, 6 runs (72 to 75 atoms): 25 to 219 s each on 16 vCPUs (AMD EPYC).", "rev-vdW-DF2 single point on a slab, with a search for lower electronic states, 3 runs (72 to 75 atoms): 15 to 234 s each on 16 vCPUs (AMD EPYC).", "r²SCAN+rVV10 single point on a slab, with a search for lower electronic states, 2 runs (72 to 75 atoms): 68 to 100 s each on 16 vCPUs (AMD EPYC).", "optB88-vdW single point on a slab, with a search for lower electronic states, 2 runs (72 to 75 atoms): 23 to 41 s each on 16 vCPUs (AMD EPYC).", "RPBE single point on a slab, with a search for lower electronic states, 2 runs (72 to 75 atoms): 31 to 37 s each on 16 vCPUs (AMD EPYC).", "rev-vdW-DF2 force constants of an adsorbate by finite differences in the DFT code (75 atoms): 293 s on 16 vCPUs (AMD EPYC)."]}